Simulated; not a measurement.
{"formula": "AuSnSe4", "space_group": "C2/m", "property": "relaxed structure and formation energy", "method": {"name": "r²SCAN+rVV10", "program": "dft", "known_error": "On layered crystals in our tests, it missed measured formation enthalpies by 0.08 eV per atom and volumes by 1.9% on average. Its competing phases and elements may have used any of our builds. Put on one zero, their energies agreed within 0.13 meV per atom in nine of ten, but about one magnetic run in fifty ended in another state."}, "notes": ["A learned potential took the relaxation's first steps, and DFT finished it. No distortion of lower symmetry was looked for, except any that an order of spins or orbitals brings, so the crystal may be unstable against one.", "The values with spin–orbit coupling rest on a further run, with no atom moved. All the others leave it out.", "The hull is built from a list of measured and predicted phases of these elements, in the same method. Most of those were relaxed by a learned potential and then loosely by DFT, which in a few left the potential's cell as it was.", "In our tests the cohesive energies of 22 transition metals missed by 0.4 eV per atom on average, and a compound carries its elements' errors in proportion.", "The states at the Fermi level are averaged over about 0.1 eV.", "A label such as Se1 counts that element's sites, in the structure's order.", "The formation energy is relative to fcc Au, grey Sn and trigonal Se.", "Our list of phases has no other structure of this formula, so none was compared."], "structure": {"cell": {"a": 12.374, "b": 3.889, "c": 6.67, "beta": 121.13}, "sites": [["Au", "2a", 0, 0, 0], ["Sn", "2d", 0, 0.5, 0.5], ["Se", "4i", 0.1313, 0, 0.4369], ["Se", "4i", 0.3469, 0, 0.0217]], "relaxed_in": "r²SCAN+rVV10", "before_relaxation": {"source": "a calculated one from the Alexandria database", "space_group": "C2/m", "cell": {"a": 12.416, "b": 3.955, "c": 6.822, "beta": 122}, "sites": [["Au", "2a", 0, 0, 0], ["Sn", "2d", 0, 0.5, 0.5], ["Se", "4i", 0.1325, 0, 0.4369], ["Se", "4i", 0.343, 0, 0.0197]]}}, "values": {"formation_energy_eV_per_atom": -0.182, "energy_above_hull_meV_per_atom": 69, "cohesive_energy_eV_per_atom": 3.2, "band_gap_eV": 0.0, "states_at_fermi_level_per_eV_per_atom": 0.29, "unenhanced_sommerfeld_coefficient_mJ_per_K2_per_mol_of_atoms": 0.68, "density_g_per_cm3": 7.63, "volume_Å3_per_atom": 22.9, "magnetic_order": "none", "formation_energy_with_spin_orbit_eV_per_atom": -0.184, "band_gap_with_spin_orbit_eV": 0.0, "states_at_fermi_level_with_spin_orbit_per_eV_per_atom": 0.29, "dimensions_of_bonding": 2, "is_polar": false, "nearest_neighbours_Å": {"Au–Se": 2.5, "Sn–Se": 2.7}, "neighbours": {"Au": "6 Se (2 at 2.50 and 4 at 2.77 Å)", "Sn": "6 Se (4 at 2.70 and 2 at 2.74 Å) [SnSe₆ octahedron, angles 86 to 94°]", "Se1": "1 Au at 2.50 Å and 2 Sn at 2.70 Å", "Se2": "1 Sn at 2.74 Å, 2 Au at 2.77 Å and 2 Se at 2.98 Å"}, "shortest_distances_of_other_pairs_Å": {"Au–Sn": 3.86, "Au–Au": 3.89, "Sn–Sn": 3.89}, "lowest_mixture_of_other_formulas": [{"formula": "SnSe2", "space_group": "P-3m1", "share_of_atoms": 0.5, "formation_energy_eV_per_atom": -0.443, "structure_is_from": "the Materials Project"}, {"formula": "AuSe", "space_group": "C2/m", "share_of_atoms": 0.333, "formation_energy_eV_per_atom": -0.088, "structure_is_from": "the Materials Project"}, {"formula": "Se", "share_of_atoms": 0.167}], "energy_above_that_mixture_meV_per_atom": 69}, "notes_on_the_results": {"notes": ["Through its 6 Se, Au shares edges with 2 Au and 4 Sn. Through its 6 Se, Sn shares edges with 4 Au and 2 Sn.", "The strongest bonds, judged by their lengths, form layers, and the shortest contact between those is Se–Se at 2.98 Å.", "No lower state came from starting with parallel spins."]}, "run_times": {"relaxation_and_ground_state": ["The learned potential PET-MAD, first guess at the structure, which DFT may not use (6 atoms): 11 s on 4 vCPUs (AMD EPYC).", "r²SCAN+rVV10 single point, 2 runs (6 atoms): 7 s (240 k-points, light settings) and 19 s (72 k-points, spin-polarised) on 4 vCPUs (Intel Xeon).", "r²SCAN+rVV10 single point, 2 runs (6 atoms, 240 k-points, spin-polarised, light settings): 6 to 15 s each on 16 vCPUs (Intel Xeon).", "r²SCAN+rVV10 relaxation, 3 runs (6 atoms): from 12 s (300 k-points, 9 steps) to 21 s (675 k-points, 7 steps) on 16 vCPUs (Intel Xeon), summing to 47 s.", "r²SCAN+rVV10 single point with band energies (6 atoms, 320 k-points, bands at 482 k-points): 32 s on 16 vCPUs (Intel Xeon).", "r²SCAN+rVV10 single point with density of states (6 atoms, 135 k-points, 1,080-point k-mesh for the density of states): 10 s on 16 vCPUs (Intel Xeon).", "r²SCAN+rVV10+SOC single point with density of states (6 atoms, 135 k-points, 1,080-point k-mesh for the density of states): 25 s on 16 vCPUs (Intel Xeon).", "Together these used 38 vCPU-minutes."]}}